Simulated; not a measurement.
{"material": "amorphous Ta₀.₉Zr₀.₁O₁.₄₉N₀.₆₄ on GaN", "family": "amorphous insulators on GaN and silicon carbide", "design": {"channel": "GaN", "host": "Ta", "guest": "Zr", "share": 0.1, "nitrogen": 0.3}, "what": "one periodic stack of amorphous Ta₀.₉Zr₀.₁O₁.₄₉N₀.₆₄ and GaN(0001), with two interfaces", "formula": "Ga120Ta29Zr3H18N143O53", "method": "Quenched from the melt with the learned potential PET-MAD, and partly relaxed in r²SCAN with the channel's inner planes held. The barriers use this stack's line-up, HSE06 edges for the channel, and dielectric-dependent PBE0 edges for the vibrating glass. The channel is two mirrored halves, whose backs are capped with hydrogen and face each other across a gap.", "check_against_measurements": {"summary": "Barriers for holes were compared with 18 photoemission values from three groups, mostly of simple oxides on GaN. A change of insulator within one group's values was 0.63 eV off, against 1.03 eV for predicting no change, but among the metal oxides alone it was hardly better than predicting no change. Barriers for electrons failed the same check (1.6 eV off, no better than no change), and oxynitrides, the interface's own dipole and the other properties are unchecked.", "properties": {"barrier for holes": {"bar": "missed, with an error in a change of 0.63 eV, where 0.5 was allowed and predicting no change gives 1.03", "least_change_taken_as_resolved": "0.65 eV"}}, "failed": {"barrier for electrons": "an error in a change of 1.63 eV, against a bar of 0.50 and 1.60 for predicting no change"}}, "known_limit": "Against 12 measured cases on GaN and SiC, ten of this method's conduction edges were within about 0.8 eV, as often high as low. MgO's was about 3 eV too low, and that of an oxide of Al and Ti 1.5 eV too high. So a change in the barrier for electrons between insulators was no better than predicting none.", "caveats": ["By our own rule, a cell is partly crystallised if its cations' strongest Bragg peak is over half a perfect crystal's. Glassy ones have 0.15 to 0.4 of it, and some lie between.", "The hybrid's gaps of these glasses can miss those of real films by about 2 eV either way. Silica's is 9.9 eV against a measured 8.9 (Afanas'ev and Stesmans, 2000), and MgO's barriers on GaN are 2.3 eV for holes and 0.1 for electrons, against a measured 1.2 and 2.8 (Supardan and colleagues, 2019)."], "against_photoemission": "This very pair wasn't compared. In the check's Ta₂O₅ on GaN, the insulator's conduction edge over the channel's valence edge is 0.78 eV above one group's measured value, and the barrier for holes is 0.44 eV above one group's measured value. Nitrogen moves the valence edge, and this design may miss by another amount.", "quench_ps": 13.8, "partly_crystallised": false, "strongest_bragg_peak_of_the_cations": 0.498, "barriers_ev": {"electrons": 0.325, "holes": 0.351}, "r2scan_gap_at_one_k_point_ev": 2.075, "largest_force_left_ev_angstrom": 0.387, "structure_from_learned_potential": {"lattice_angstrom": [[9.567, 5.524, 0.0], [-9.567, 5.524, 0.0], [0.0, 0.0, 45.762]], "sites_fractional": [["Ga", 0.0013, 0.5037, 0.612], ["Ga", 0.1687, 0.8385, 0.6139], ["Ga", 0.9982, 0.0039, 0.6136], ["Ga", 0.1668, 0.336, 0.6136], ["Ga", 0.3372, 0.6741, 0.6133], ["Ga", 0.3319, 0.1697, 0.613], ["Ga", 0.5016, 0.5065, 0.6128], ["Ga", 0.6667, 0.8387, 0.612], ["Ga", 0.5011, 0.0065, 0.6133], ["Ga", 0.6684, 0.338, 0.6135], ["Ga", 0.8351, 0.6708, 0.6113], ["Ga", 0.8339, 0.1722, 0.613], ["N", 0.1684, 0.6715, 0.5995], ["N", 0.3337, 0.0044, 0.5992], ["N", 0.1659, 0.169, 0.5991], ["N", 0.3335, 0.5046, 0.6], ["N", 0.5, 0.8394, 0.5982], ["N", 0.4991, 0.3363, 0.5996], ["N", 0.6675, 0.6724, 0.5983], ["N", 0.8349, 0.0059, 0.5984], ["N", 0.6674, 0.1717, 0.5994], ["N", 0.8353, 0.5021, 0.5983], ["N", 0.0031, 0.8396, 0.5997], ["N", 0.0012, 0.3371, 0.5987], ["Ga", 0.1672, 0.6675, 0.5566], ["Ga", 0.3334, 0.0004, 0.5566], ["Ga", 0.1664, 0.1667, 0.5566], ["Ga", 0.3332, 0.5006, 0.5568], ["Ga", 0.5, 0.8342, 0.5562], ["Ga", 0.4998, 0.3334, 0.5567], ["Ga", 0.6666, 0.6675, 0.556], ["Ga", 0.8339, 0.0009, 0.5563], ["Ga", 0.6668, 0.1672, 0.5566], ["Ga", 0.8335, 0.4997, 0.5561], ["Ga", 0.001, 0.8347, 0.5567], ["Ga", 0.0002, 0.3335, 0.5563], ["N", 0.0, 0.5, 0.5424], ["N", 0.1667, 0.8333, 0.5424], ["N", 0.0, 0.0, 0.5424], ["N", 0.1667, 0.3333, 0.5424], ["N", 0.3333, 0.6667, 0.5424], ["N", 0.3333, 0.1667, 0.5424], ["N", 0.5, 0.5, 0.5424], ["N", 0.6667, 0.8333, 0.5424], ["N", 0.5, 0.0, 0.5424], ["N", 0.6667, 0.3333, 0.5424], ["N", 0.8333, 0.6667, 0.5424], ["N", 0.8333, 0.1667, 0.5424], ["Ga", 0.0, 0.5, 0.4996], ["Ga", 0.1667, 0.8333, 0.4996], ["Ga", 0.0, 0.0, 0.4996], ["Ga", 0.1667, 0.3333, 0.4996], ["Ga", 0.3333, 0.6667, 0.4996], ["Ga", 0.3333, 0.1667, 0.4996], ["Ga", 0.5, 0.5, 0.4996], ["Ga", 0.6667, 0.8333, 0.4996], ["Ga", 0.5, 0.0, 0.4996], ["Ga", 0.6667, 0.3333, 0.4996], ["Ga", 0.8333, 0.6667, 0.4996], ["Ga", 0.8333, 0.1667, 0.4996], ["N", 0.1667, 0.6667, 0.4856], ["N", 0.3333, 1.0, 0.4856], ["N", 0.1667, 0.1667, 0.4856], ["N", 0.3333, 0.5, 0.4856], ["N", 0.5, 0.8333, 0.4856], ["N", 0.5, 0.3333, 0.4856], ["N", 0.6667, 0.6667, 0.4856], ["N", 0.8333, 1.0, 0.4856], ["N", 0.6667, 0.1667, 0.4856], ["N", 0.8333, 0.5, 0.4856], ["N", 0.0, 0.8333, 0.4856], ["N", 1.0, 0.3333, 0.4856], ["Ga", 0.1667, 0.6667, 0.4429], ["Ga", 0.3333, 1.0, 0.4429], ["Ga", 0.1667, 0.1667, 0.4429], ["Ga", 0.3333, 0.5, 0.4429], ["Ga", 0.5, 0.8333, 0.4429], ["Ga", 0.5, 0.3333, 0.4429], ["Ga", 0.6667, 0.6667, 0.4429], ["Ga", 0.8333, 1.0, 0.4429], ["Ga", 0.6667, 0.1667, 0.4429], ["Ga", 0.8333, 0.5, 0.4429], ["Ga", 0.0, 0.8333, 0.4429], ["Ga", 1.0, 0.3333, 0.4429], ["N", 0.0, 0.5, 0.4289], ["N", 0.1667, 0.8333, 0.4289], ["N", 0.0, 0.0, 0.4289], ["N", 0.1667, 0.3333, 0.4289], ["N", 0.3333, 0.6667, 0.4289], ["N", 0.3333, 0.1667, 0.4289], ["N", 0.5, 0.5, 0.4289], ["N", 0.6667, 0.8333, 0.4289], ["N", 0.5, 0.0, 0.4289], ["N", 0.6667, 0.3333, 0.4289], ["N", 0.8333, 0.6667, 0.4289], ["N", 0.8333, 0.1667, 0.4289], ["Ga", 0.0, 0.5, 0.3861], ["Ga", 0.1667, 0.8333, 0.3861], ["Ga", 0.0, 0.0, 0.3861], ["Ga", 0.1667, 0.3333, 0.3861], ["Ga", 0.3333, 0.6667, 0.3861], ["Ga", 0.3333, 0.1667, 0.3861], ["Ga", 0.5, 0.5, 0.3861], ["Ga", 0.6667, 0.8333, 0.3861], ["Ga", 0.5, 0.0, 0.3861], ["Ga", 0.6667, 0.3333, 0.3861], ["Ga", 0.8333, 0.6667, 0.3861], ["Ga", 0.8333, 0.1667, 0.3861], ["N", 0.1667, 0.6667, 0.3721], ["N", 0.3333, 1.0, 0.3721], ["N", 0.1667, 0.1667, 0.3721], ["N", 0.3333, 0.5, 0.3721], ["N", 0.5, 0.8333, 0.3721], ["N", 0.5, 0.3333, 0.3721], ["N", 0.6667, 0.6667, 0.3721], ["N", 0.8333, 1.0, 0.3721], ["N", 0.6667, 0.1667, 0.3721], ["N", 0.8333, 0.5, 0.3721], ["N", 0.0, 0.8333, 0.3721], ["N", 1.0, 0.3333, 0.3721], ["H", 0.3333, 1.0, 0.3498], ["H", 0.1667, 0.1667, 0.3498], ["H", 0.3333, 0.5, 0.3498], ["H", 0.5, 0.8333, 0.3498], ["H", 0.6667, 0.6667, 0.3498], ["H", 0.6667, 0.1667, 0.3498], ["H", 0.8333, 0.5, 0.3498], ["H", 0.0, 0.8333, 0.3498], ["H", 1.0, 0.3333, 0.3498], ["Ga", 0.995, 0.4954, 0.0003], ["Ga", 0.1708, 0.8339, 0.9993], ["Ga", 0.9966, 0.9954, 0.999], ["Ga", 0.1669, 0.3326, 0.0007], ["Ga", 0.3309, 0.6629, 0.9994], ["Ga", 0.3315, 0.1647, 0.0022], ["Ga", 0.497, 0.4971, 0.9988], ["Ga", 0.6659, 0.8297, 0.9991], ["Ga", 0.5026, 0.0004, 0.0013], ["Ga", 0.6632, 0.3324, 0.0016], ["Ga", 0.8324, 0.6659, 0.0001], ["Ga", 0.8328, 0.1651, 0.0016], ["N", 0.1644, 0.6638, 0.0129], ["N", 0.3321, 0.9984, 0.0155], ["N", 0.1617, 0.163, 0.0138], ["N", 0.3323, 0.4979, 0.0143], ["N", 0.4993, 0.8289, 0.0132], ["N", 0.4962, 0.3328, 0.0145], ["N", 0.6652, 0.6635, 0.0134], ["N", 0.8313, 0.9949, 0.0142], ["N", 0.6692, 0.1694, 0.015], ["N", 0.8314, 0.5011, 0.0147], ["N", 0.0005, 0.8311, 0.0133], ["N", 0.001, 0.3319, 0.0141], ["Ga", 0.1665, 0.6666, 0.0562], ["Ga", 0.3328, 0.9994, 0.0573], ["Ga", 0.1655, 0.1659, 0.0567], ["Ga", 0.3336, 0.4999, 0.0567], ["Ga", 0.5001, 0.8325, 0.0563], ["Ga", 0.4996, 0.3338, 0.057], ["Ga", 0.6666, 0.6663, 0.0563], ["Ga", 0.8332, 0.9987, 0.0567], ["Ga", 0.667, 0.1672, 0.0572], ["Ga", 0.8334, 0.5007, 0.057], ["Ga", 0.0004, 0.8332, 0.0563], ["Ga", 0.0004, 0.3333, 0.0569], ["N", 0.0, 0.5, 0.0707], ["N", 0.1667, 0.8333, 0.0707], ["N", 0.0, 0.0, 0.0707], ["N", 0.1667, 0.3333, 0.0707], ["N", 0.3333, 0.6667, 0.0707], ["N", 0.3333, 0.1667, 0.0707], ["N", 0.5, 0.5, 0.0707], ["N", 0.6667, 0.8333, 0.0707], ["N", 0.5, 0.0, 0.0707], ["N", 0.6667, 0.3333, 0.0707], ["N", 0.8333, 0.6667, 0.0707], ["N", 0.8333, 0.1667, 0.0707], ["Ga", 0.0, 0.5, 0.1135], ["Ga", 0.1667, 0.8333, 0.1135], ["Ga", 0.0, 0.0, 0.1135], ["Ga", 0.1667, 0.3333, 0.1135], ["Ga", 0.3333, 0.6667, 0.1135], ["Ga", 0.3333, 0.1667, 0.1135], ["Ga", 0.5, 0.5, 0.1135], ["Ga", 0.6667, 0.8333, 0.1135], ["Ga", 0.5, 0.0, 0.1135], ["Ga", 0.6667, 0.3333, 0.1135], ["Ga", 0.8333, 0.6667, 0.1135], ["Ga", 0.8333, 0.1667, 0.1135], ["N", 0.1667, 0.6667, 0.1275], ["N", 0.3333, 1.0, 0.1275], ["N", 0.1667, 0.1667, 0.1275], ["N", 0.3333, 0.5, 0.1275], ["N", 0.5, 0.8333, 0.1275], ["N", 0.5, 0.3333, 0.1275], ["N", 0.6667, 0.6667, 0.1275], ["N", 0.8333, 1.0, 0.1275], ["N", 0.6667, 0.1667, 0.1275], ["N", 0.8333, 0.5, 0.1275], ["N", 0.0, 0.8333, 0.1275], ["N", 1.0, 0.3333, 0.1275], ["Ga", 0.1667, 0.6667, 0.1703], ["Ga", 0.3333, 1.0, 0.1703], ["Ga", 0.1667, 0.1667, 0.1703], ["Ga", 0.3333, 0.5, 0.1703], ["Ga", 0.5, 0.8333, 0.1703], ["Ga", 0.5, 0.3333, 0.1703], ["Ga", 0.6667, 0.6667, 0.1703], ["Ga", 0.8333, 1.0, 0.1703], ["Ga", 0.6667, 0.1667, 0.1703], ["Ga", 0.8333, 0.5, 0.1703], ["Ga", 0.0, 0.8333, 0.1703], ["Ga", 1.0, 0.3333, 0.1703], ["N", 0.0, 0.5, 0.1842], ["N", 0.1667, 0.8333, 0.1842], ["N", 0.0, 0.0, 0.1842], ["N", 0.1667, 0.3333, 0.1842], ["N", 0.3333, 0.6667, 0.1842], ["N", 0.3333, 0.1667, 0.1842], ["N", 0.5, 0.5, 0.1842], ["N", 0.6667, 0.8333, 0.1842], ["N", 0.5, 0.0, 0.1842], ["N", 0.6667, 0.3333, 0.1842], ["N", 0.8333, 0.6667, 0.1842], ["N", 0.8333, 0.1667, 0.1842], ["Ga", 0.0, 0.5, 0.227], ["Ga", 0.1667, 0.8333, 0.227], ["Ga", 0.0, 0.0, 0.227], ["Ga", 0.1667, 0.3333, 0.227], ["Ga", 0.3333, 0.6667, 0.227], ["Ga", 0.3333, 0.1667, 0.227], ["Ga", 0.5, 0.5, 0.227], ["Ga", 0.6667, 0.8333, 0.227], ["Ga", 0.5, 0.0, 0.227], ["Ga", 0.6667, 0.3333, 0.227], ["Ga", 0.8333, 0.6667, 0.227], ["Ga", 0.8333, 0.1667, 0.227], ["N", 0.1667, 0.6667, 0.241], ["N", 0.3333, 1.0, 0.241], ["N", 0.1667, 0.1667, 0.241], ["N", 0.3333, 0.5, 0.241], ["N", 0.5, 0.8333, 0.241], ["N", 0.5, 0.3333, 0.241], ["N", 0.6667, 0.6667, 0.241], ["N", 0.8333, 1.0, 0.241], ["N", 0.6667, 0.1667, 0.241], ["N", 0.8333, 0.5, 0.241], ["N", 0.0, 0.8333, 0.241], ["N", 1.0, 0.3333, 0.241], ["H", 0.3333, 1.0, 0.2633], ["H", 0.1667, 0.1667, 0.2633], ["H", 0.3333, 0.5, 0.2633], ["H", 0.5, 0.8333, 0.2633], ["H", 0.6667, 0.6667, 0.2633], ["H", 0.6667, 0.1667, 0.2633], ["H", 0.8333, 0.5, 0.2633], ["H", 0.0, 0.8333, 0.2633], ["H", 1.0, 0.3333, 0.2633], ["N", 0.4898, 0.0134, 0.6552], ["N", 0.9929, 0.1415, 0.9093], ["Ta", 0.7316, 0.4846, 0.868], ["Ta", 0.3345, 0.0111, 0.6821], ["N", 0.868, 0.5156, 0.7584], ["Ta", 0.6408, 0.6448, 0.9322], ["O", 0.5434, 0.9914, 0.8546], ["O", 0.2926, 0.1274, 0.8598], ["O", 0.2637, 0.1545, 0.7568], ["O", 0.7834, 0.6571, 0.8485], ["O", 0.0957, 0.3375, 0.7513], ["Ta", 0.1623, 0.1737, 0.6797], ["N", 0.9645, 0.8045, 0.8924], ["O", 0.6717, 0.3633, 0.6533], ["O", 0.1991, 0.519, 0.6959], ["N", 0.6902, 0.0261, 0.9084], ["O", 0.3604, 0.7088, 0.6538], ["N", 0.1557, 0.3137, 0.6546], ["N", 0.9932, 0.9965, 0.8538], ["Ta", 0.6755, 0.0125, 0.7475], ["O", 0.4608, 0.094, 0.9044], ["N", 0.2062, 0.8035, 0.8743], ["N", 0.1803, 0.0149, 0.9139], ["O", 0.1848, 0.8393, 0.6545], ["O", 0.6897, 0.8488, 0.8408], ["Ta", 0.8214, 0.0217, 0.6742], ["O", 0.31, 0.6232, 0.9595], ["Ta", 0.7991, 0.2776, 0.8247], ["Ta", 0.145, 0.939, 0.8754], ["Ta", 0.0105, 0.1729, 0.8671], ["O", 0.7607, 0.307, 0.9104], ["N", 0.1812, 0.8551, 0.9574], ["N", 0.6776, 0.9652, 0.7068], ["Ta", 0.5885, 0.9204, 0.8224], ["O", 0.5295, 0.5243, 0.6528], ["O", 0.7694, 0.4446, 0.8183], ["O", 0.1902, 0.3168, 0.8532], ["Ta", 0.887, 0.6765, 0.7362], ["Ta", 0.9554, 0.3928, 0.754], ["O", 0.4339, 0.6946, 0.7441], ["O", 0.1747, 0.5917, 0.7573], ["O", 0.4882, 0.6206, 0.9081], ["Ta", 0.3366, 0.7735, 0.7658], ["O", 0.9317, 0.518, 0.868], ["Ta", 0.8282, 0.8258, 0.8679], ["Ta", 0.6289, 0.1287, 0.888], ["O", 0.0276, 0.5028, 0.6532], ["N", 0.6698, 0.8781, 0.6521], ["Ta", 0.0212, 0.833, 0.9364], ["O", 0.2345, 0.8711, 0.7633], ["Ta", 0.151, 0.165, 0.9342], ["O", 0.5322, 0.4222, 0.8603], ["O", 0.5701, 0.4086, 0.7068], ["O", 0.6842, 0.8931, 0.7766], ["Ta", 0.6952, 0.4875, 0.7846], ["Ta", 0.013, 0.3459, 0.6762], ["Ta", 0.5027, 0.8695, 0.6749], ["O", 0.8289, 0.1321, 0.9623], ["Ta", 0.4389, 0.3023, 0.7345], ["N", 0.3455, 0.8537, 0.7006], ["Ta", 0.8095, 0.0069, 0.934], ["O", 0.6875, 0.8235, 0.9573], ["O", 0.4297, 0.4651, 0.7521], ["N", 0.49, 0.018, 0.9621], ["O", 0.7964, 0.204, 0.7517], ["O", 0.4949, 0.9657, 0.7538], ["O", 0.1985, 0.5335, 0.9034], ["N", 0.496, 0.5221, 0.9575], ["N", 0.8485, 0.1892, 0.6553], ["O", 0.0045, 0.6328, 0.9233], ["O", 0.4296, 0.1393, 0.7134], ["Ta", 0.806, 0.4511, 0.9367], ["O", 0.9419, 0.3602, 0.7973], ["O", 0.9383, 0.4495, 0.9622], ["O", 0.9833, 0.8713, 0.751], ["N", 0.7113, 0.5344, 0.9074], ["O", 0.0508, 0.7048, 0.7136], ["O", 0.9969, 0.1664, 0.6989], ["O", 0.7799, 0.6496, 0.7036], ["O", 0.3171, 0.1617, 0.9609], ["O", 0.2851, 0.3085, 0.7086], ["O", 0.3026, 0.147, 0.6542], ["O", 0.8286, 0.6521, 0.6504], ["O", 0.983, 0.0134, 0.655], ["Ta", 0.3574, 0.0279, 0.9416], ["Ta", 0.3454, 0.3088, 0.8699], ["N", 0.3045, 0.3204, 0.9094], ["O", 0.5642, 0.5293, 0.8043], ["O", 0.9404, 0.3853, 0.7111], ["N", 0.8687, 0.2052, 0.8541], ["Ta", 0.0975, 0.6224, 0.8902], ["Ta", 0.3268, 0.5073, 0.9327], ["Ta", 0.1717, 0.9766, 0.7417], ["O", 0.1856, 0.3292, 0.9588], ["O", 0.837, 0.6773, 0.9568], ["O", 0.658, 0.3678, 0.9622], ["N", 0.73, 0.6563, 0.7622], ["Ta", 0.6731, 0.5154, 0.6715], ["O", 0.5638, 0.3215, 0.766], ["O", 0.6776, 0.1092, 0.8053], ["N", 0.1633, 0.0051, 0.7005], ["Zr", 0.5629, 0.6625, 0.7756], ["Zr", 0.2676, 0.4809, 0.7336], ["Zr", 0.1638, 0.6829, 0.683], ["N", 0.9967, 0.9862, 0.956], ["N", 0.4244, 0.7765, 0.8024], ["O", 0.7517, 0.8262, 0.9051], ["O", 0.6721, 0.2825, 0.8576]]}, "structure_after_r2scan": {"lattice_angstrom": [[9.567, 5.524, 0.0], [-9.567, 5.524, 0.0], [0.0, 0.0, 45.762]], "sites_fractional": [["Ga", 0.0029, 0.5046, 0.6126], ["Ga", 0.1697, 0.8382, 0.6139], ["Ga", 0.9992, 0.0038, 0.6137], ["Ga", 0.1688, 0.3363, 0.6145], ["Ga", 0.3377, 0.6738, 0.6135], ["Ga", 0.3328, 0.1705, 0.6123], ["Ga", 0.5025, 0.5056, 0.6131], ["Ga", 0.6683, 0.839, 0.6124], ["Ga", 0.5024, 0.0067, 0.6123], ["Ga", 0.6681, 0.3369, 0.6122], ["Ga", 0.8327, 0.6712, 0.6124], ["Ga", 0.8356, 0.1736, 0.6135], ["N", 0.1695, 0.6713, 0.5996], ["N", 0.3339, 0.0043, 0.5988], ["N", 0.166, 0.1692, 0.5991], ["N", 0.3344, 0.5047, 0.6002], ["N", 0.501, 0.8386, 0.5983], ["N", 0.5, 0.3362, 0.599], ["N", 0.667, 0.6725, 0.5983], ["N", 0.8364, 0.0068, 0.5987], ["N", 0.6698, 0.1721, 0.5989], ["N", 0.8368, 0.5042, 0.5991], ["N", 0.0026, 0.8383, 0.6002], ["N", 0.0032, 0.3386, 0.5991], ["Ga", 0.1673, 0.6674, 0.5567], ["Ga", 0.3333, 0.0004, 0.5564], ["Ga", 0.1662, 0.167, 0.5566], ["Ga", 0.3333, 0.5005, 0.557], ["Ga", 0.5001, 0.8338, 0.5562], ["Ga", 0.4998, 0.3337, 0.5564], ["Ga", 0.6665, 0.6676, 0.5562], ["Ga", 0.8339, 0.001, 0.5564], ["Ga", 0.6674, 0.1673, 0.5563], ["Ga", 0.8341, 0.5005, 0.5564], ["Ga", 0.0007, 0.8344, 0.5569], ["Ga", 0.0006, 0.3338, 0.5567], ["N", 0.0, 0.5, 0.5424], ["N", 0.1667, 0.8333, 0.5424], ["N", 0.0, 0.0, 0.5424], ["N", 0.1667, 0.3333, 0.5424], ["N", 0.3333, 0.6667, 0.5424], ["N", 0.3333, 0.1667, 0.5424], ["N", 0.5, 0.5, 0.5424], ["N", 0.6667, 0.8333, 0.5424], ["N", 0.5, 0.0, 0.5424], ["N", 0.6667, 0.3333, 0.5424], ["N", 0.8333, 0.6667, 0.5424], ["N", 0.8333, 0.1667, 0.5424], ["Ga", 0.0, 0.5, 0.4996], ["Ga", 0.1667, 0.8333, 0.4996], ["Ga", 0.0, 0.0, 0.4996], ["Ga", 0.1667, 0.3333, 0.4996], ["Ga", 0.3333, 0.6667, 0.4996], ["Ga", 0.3333, 0.1667, 0.4996], ["Ga", 0.5, 0.5, 0.4996], ["Ga", 0.6667, 0.8333, 0.4996], ["Ga", 0.5, 0.0, 0.4996], ["Ga", 0.6667, 0.3333, 0.4996], ["Ga", 0.8333, 0.6667, 0.4996], ["Ga", 0.8333, 0.1667, 0.4996], ["N", 0.1667, 0.6667, 0.4856], ["N", 0.3333, 1.0, 0.4856], ["N", 0.1667, 0.1667, 0.4856], ["N", 0.3333, 0.5, 0.4856], ["N", 0.5, 0.8333, 0.4856], ["N", 0.5, 0.3333, 0.4856], ["N", 0.6667, 0.6667, 0.4856], ["N", 0.8333, 1.0, 0.4856], ["N", 0.6667, 0.1667, 0.4856], ["N", 0.8333, 0.5, 0.4856], ["N", 0.0, 0.8333, 0.4856], ["N", 1.0, 0.3333, 0.4856], ["Ga", 0.1667, 0.6667, 0.4429], ["Ga", 0.3333, 1.0, 0.4429], ["Ga", 0.1667, 0.1667, 0.4429], ["Ga", 0.3333, 0.5, 0.4429], ["Ga", 0.5, 0.8333, 0.4429], ["Ga", 0.5, 0.3333, 0.4429], ["Ga", 0.6667, 0.6667, 0.4429], ["Ga", 0.8333, 1.0, 0.4429], ["Ga", 0.6667, 0.1667, 0.4429], ["Ga", 0.8333, 0.5, 0.4429], ["Ga", 0.0, 0.8333, 0.4429], ["Ga", 1.0, 0.3333, 0.4429], ["N", 0.0, 0.5, 0.4289], ["N", 0.1667, 0.8333, 0.4289], ["N", 0.0, 0.0, 0.4289], ["N", 0.1667, 0.3333, 0.4289], ["N", 0.3333, 0.6667, 0.4289], ["N", 0.3333, 0.1667, 0.4289], ["N", 0.5, 0.5, 0.4289], ["N", 0.6667, 0.8333, 0.4289], ["N", 0.5, 0.0, 0.4289], ["N", 0.6667, 0.3333, 0.4289], ["N", 0.8333, 0.6667, 0.4289], ["N", 0.8333, 0.1667, 0.4289], ["Ga", 0.0, 0.5, 0.3861], ["Ga", 0.1667, 0.8333, 0.3861], ["Ga", 0.0, 0.0, 0.3861], ["Ga", 0.1667, 0.3333, 0.3861], ["Ga", 0.3333, 0.6667, 0.3861], ["Ga", 0.3333, 0.1667, 0.3861], ["Ga", 0.5, 0.5, 0.3861], ["Ga", 0.6667, 0.8333, 0.3861], ["Ga", 0.5, 0.0, 0.3861], ["Ga", 0.6667, 0.3333, 0.3861], ["Ga", 0.8333, 0.6667, 0.3861], ["Ga", 0.8333, 0.1667, 0.3861], ["N", 0.1667, 0.6667, 0.3721], ["N", 0.3333, 1.0, 0.3721], ["N", 0.1667, 0.1667, 0.3721], ["N", 0.3333, 0.5, 0.3721], ["N", 0.5, 0.8333, 0.3721], ["N", 0.5, 0.3333, 0.3721], ["N", 0.6667, 0.6667, 0.3721], ["N", 0.8333, 1.0, 0.3721], ["N", 0.6667, 0.1667, 0.3721], ["N", 0.8333, 0.5, 0.3721], ["N", 0.0, 0.8333, 0.3721], ["N", 1.0, 0.3333, 0.3721], ["H", 0.3333, 1.0, 0.3498], ["H", 0.1667, 0.1667, 0.3498], ["H", 0.3333, 0.5, 0.3498], ["H", 0.5, 0.8333, 0.3498], ["H", 0.6667, 0.6667, 0.3498], ["H", 0.6667, 0.1667, 0.3498], ["H", 0.8333, 0.5, 0.3498], ["H", 0.0, 0.8333, 0.3498], ["H", 1.0, 0.3333, 0.3498], ["Ga", 0.9942, 0.4926, 0.0002], ["Ga", 0.1693, 0.8309, 0.9991], ["Ga", 0.9962, 0.9931, 0.9987], ["Ga", 0.167, 0.3303, 0.0003], ["Ga", 0.33, 0.6601, 0.9992], ["Ga", 0.3313, 0.1626, 0.0019], ["Ga", 0.4966, 0.4955, 0.9987], ["Ga", 0.6659, 0.8272, 0.9991], ["Ga", 0.502, 0.9981, 0.0011], ["Ga", 0.6635, 0.3313, 0.0015], ["Ga", 0.8317, 0.6635, 0.9999], ["Ga", 0.8324, 0.1625, 0.0012], ["N", 0.1639, 0.6614, 0.0129], ["N", 0.3314, 0.9963, 0.0153], ["N", 0.1619, 0.1613, 0.0137], ["N", 0.3317, 0.4957, 0.0142], ["N", 0.4988, 0.8263, 0.0131], ["N", 0.4959, 0.3308, 0.0144], ["N", 0.665, 0.6615, 0.0135], ["N", 0.8311, 0.9928, 0.0142], ["N", 0.6691, 0.1675, 0.0147], ["N", 0.8314, 0.4993, 0.0147], ["N", 0.9999, 0.829, 0.0133], ["N", 0.0008, 0.3292, 0.0139], ["Ga", 0.1665, 0.6663, 0.0561], ["Ga", 0.3327, 0.9993, 0.0572], ["Ga", 0.1654, 0.1657, 0.0566], ["Ga", 0.3335, 0.4996, 0.0566], ["Ga", 0.5001, 0.832, 0.0562], ["Ga", 0.4995, 0.3336, 0.0569], ["Ga", 0.6665, 0.666, 0.0563], ["Ga", 0.8331, 0.9985, 0.0566], ["Ga", 0.6671, 0.167, 0.057], ["Ga", 0.8333, 0.5006, 0.0569], ["Ga", 0.0002, 0.8329, 0.0562], ["Ga", 0.0004, 0.3329, 0.0567], ["N", 0.0, 0.5, 0.0707], ["N", 0.1667, 0.8333, 0.0707], ["N", 0.0, 0.0, 0.0707], ["N", 0.1667, 0.3333, 0.0707], ["N", 0.3333, 0.6667, 0.0707], ["N", 0.3333, 0.1667, 0.0707], ["N", 0.5, 0.5, 0.0707], ["N", 0.6667, 0.8333, 0.0707], ["N", 0.5, 0.0, 0.0707], ["N", 0.6667, 0.3333, 0.0707], ["N", 0.8333, 0.6667, 0.0707], ["N", 0.8333, 0.1667, 0.0707], ["Ga", 0.0, 0.5, 0.1135], ["Ga", 0.1667, 0.8333, 0.1135], ["Ga", 0.0, 0.0, 0.1135], ["Ga", 0.1667, 0.3333, 0.1135], ["Ga", 0.3333, 0.6667, 0.1135], ["Ga", 0.3333, 0.1667, 0.1135], ["Ga", 0.5, 0.5, 0.1135], ["Ga", 0.6667, 0.8333, 0.1135], ["Ga", 0.5, 0.0, 0.1135], ["Ga", 0.6667, 0.3333, 0.1135], ["Ga", 0.8333, 0.6667, 0.1135], ["Ga", 0.8333, 0.1667, 0.1135], ["N", 0.1667, 0.6667, 0.1275], ["N", 0.3333, 1.0, 0.1275], ["N", 0.1667, 0.1667, 0.1275], ["N", 0.3333, 0.5, 0.1275], ["N", 0.5, 0.8333, 0.1275], ["N", 0.5, 0.3333, 0.1275], ["N", 0.6667, 0.6667, 0.1275], ["N", 0.8333, 1.0, 0.1275], ["N", 0.6667, 0.1667, 0.1275], ["N", 0.8333, 0.5, 0.1275], ["N", 0.0, 0.8333, 0.1275], ["N", 1.0, 0.3333, 0.1275], ["Ga", 0.1667, 0.6667, 0.1703], ["Ga", 0.3333, 1.0, 0.1703], ["Ga", 0.1667, 0.1667, 0.1703], ["Ga", 0.3333, 0.5, 0.1703], ["Ga", 0.5, 0.8333, 0.1703], ["Ga", 0.5, 0.3333, 0.1703], ["Ga", 0.6667, 0.6667, 0.1703], ["Ga", 0.8333, 1.0, 0.1703], ["Ga", 0.6667, 0.1667, 0.1703], ["Ga", 0.8333, 0.5, 0.1703], ["Ga", 0.0, 0.8333, 0.1703], ["Ga", 1.0, 0.3333, 0.1703], ["N", 0.0, 0.5, 0.1842], ["N", 0.1667, 0.8333, 0.1842], ["N", 0.0, 0.0, 0.1842], ["N", 0.1667, 0.3333, 0.1842], ["N", 0.3333, 0.6667, 0.1842], ["N", 0.3333, 0.1667, 0.1842], ["N", 0.5, 0.5, 0.1842], ["N", 0.6667, 0.8333, 0.1842], ["N", 0.5, 0.0, 0.1842], ["N", 0.6667, 0.3333, 0.1842], ["N", 0.8333, 0.6667, 0.1842], ["N", 0.8333, 0.1667, 0.1842], ["Ga", 0.0, 0.5, 0.227], ["Ga", 0.1667, 0.8333, 0.227], ["Ga", 0.0, 0.0, 0.227], ["Ga", 0.1667, 0.3333, 0.227], ["Ga", 0.3333, 0.6667, 0.227], ["Ga", 0.3333, 0.1667, 0.227], ["Ga", 0.5, 0.5, 0.227], ["Ga", 0.6667, 0.8333, 0.227], ["Ga", 0.5, 0.0, 0.227], ["Ga", 0.6667, 0.3333, 0.227], ["Ga", 0.8333, 0.6667, 0.227], ["Ga", 0.8333, 0.1667, 0.227], ["N", 0.1667, 0.6667, 0.241], ["N", 0.3333, 1.0, 0.241], ["N", 0.1667, 0.1667, 0.241], ["N", 0.3333, 0.5, 0.241], ["N", 0.5, 0.8333, 0.241], ["N", 0.5, 0.3333, 0.241], ["N", 0.6667, 0.6667, 0.241], ["N", 0.8333, 1.0, 0.241], ["N", 0.6667, 0.1667, 0.241], ["N", 0.8333, 0.5, 0.241], ["N", 0.0, 0.8333, 0.241], ["N", 1.0, 0.3333, 0.241], ["H", 0.3333, 1.0, 0.2633], ["H", 0.1667, 0.1667, 0.2633], ["H", 0.3333, 0.5, 0.2633], ["H", 0.5, 0.8333, 0.2633], ["H", 0.6667, 0.6667, 0.2633], ["H", 0.6667, 0.1667, 0.2633], ["H", 0.8333, 0.5, 0.2633], ["H", 0.0, 0.8333, 0.2633], ["H", 1.0, 0.3333, 0.2633], ["N", 0.4958, 0.0143, 0.6537], ["N", 0.9905, 0.1322, 0.9093], ["Ta", 0.7251, 0.4714, 0.8673], ["Ta", 0.3505, 0.0271, 0.6806], ["N", 0.8871, 0.5173, 0.7625], ["Ta", 0.6387, 0.6367, 0.9317], ["O", 0.5368, 0.9751, 0.8553], ["O", 0.2903, 0.1257, 0.8602], ["O", 0.2808, 0.1281, 0.7531], ["O", 0.7887, 0.6477, 0.8483], ["O", 0.0981, 0.3247, 0.7534], ["Ta", 0.1611, 0.1669, 0.6804], ["N", 0.9654, 0.8009, 0.8931], ["O", 0.6681, 0.3521, 0.6525], ["O", 0.2014, 0.5218, 0.697], ["N", 0.684, 0.0121, 0.9092], ["O", 0.3578, 0.7086, 0.6543], ["N", 0.1576, 0.3156, 0.6557], ["N", 0.9891, 0.9857, 0.8539], ["Ta", 0.6744, 0.0067, 0.7478], ["O", 0.4579, 0.0802, 0.9042], ["N", 0.1998, 0.7948, 0.8743], ["N", 0.1819, 0.011, 0.9139], ["O", 0.1857, 0.836, 0.6542], ["O", 0.691, 0.8382, 0.8415], ["Ta", 0.8243, 0.0246, 0.6745], ["O", 0.3078, 0.6177, 0.9595], ["Ta", 0.7932, 0.2625, 0.8253], ["Ta", 0.144, 0.934, 0.8752], ["Ta", 0.0047, 0.1612, 0.8671], ["O", 0.7578, 0.2945, 0.911], ["N", 0.1784, 0.8477, 0.957], ["N", 0.6792, 0.9662, 0.7068], ["Ta", 0.5881, 0.9093, 0.8234], ["O", 0.5211, 0.5075, 0.6527], ["O", 0.7588, 0.4248, 0.8182], ["O", 0.1805, 0.3078, 0.852], ["Ta", 0.8966, 0.6559, 0.736], ["Ta", 0.9624, 0.38, 0.7561], ["O", 0.4328, 0.6846, 0.7438], ["O", 0.177, 0.5776, 0.7592], ["O", 0.4856, 0.6119, 0.908], ["Ta", 0.3363, 0.7627, 0.7678], ["O", 0.9261, 0.5039, 0.8677], ["Ta", 0.825, 0.813, 0.868], ["Ta", 0.6259, 0.1148, 0.888], ["O", 0.0298, 0.5058, 0.6541], ["N", 0.6742, 0.8764, 0.6528], ["Ta", 0.0176, 0.8253, 0.936], ["O", 0.2321, 0.8554, 0.7689], ["Ta", 0.1514, 0.1579, 0.9337], ["O", 0.5296, 0.4194, 0.8594], ["O", 0.5567, 0.4334, 0.7073], ["O", 0.6912, 0.8846, 0.7747], ["Ta", 0.7027, 0.4795, 0.7831], ["Ta", 0.0181, 0.35, 0.6768], ["Ta", 0.5068, 0.8721, 0.6741], ["O", 0.8291, 0.1254, 0.9622], ["Ta", 0.4373, 0.2977, 0.7342], ["N", 0.3592, 0.8676, 0.7005], ["Ta", 0.8086, 0.9986, 0.9341], ["O", 0.6872, 0.8163, 0.9578], ["O", 0.4202, 0.4489, 0.7552], ["N", 0.4889, 0.0109, 0.9619], ["O", 0.7961, 0.1985, 0.753], ["O", 0.4922, 0.9534, 0.7545], ["O", 0.1977, 0.5271, 0.9036], ["N", 0.4939, 0.5153, 0.9575], ["N", 0.8522, 0.1921, 0.6557], ["O", 1.0, 0.6229, 0.9223], ["O", 0.46, 0.1645, 0.708], ["Ta", 0.8045, 0.4411, 0.9363], ["O", 0.9414, 0.3455, 0.7994], ["O", 0.9367, 0.4434, 0.9625], ["O", 0.9856, 0.8638, 0.7492], ["N", 0.7085, 0.5245, 0.9072], ["O", 0.0906, 0.7397, 0.7183], ["O", 0.9979, 0.1645, 0.6992], ["O", 0.8202, 0.5668, 0.7016], ["O", 0.3154, 0.1531, 0.9608], ["O", 0.2775, 0.3001, 0.7104], ["O", 0.3053, 0.1508, 0.653], ["O", 0.809, 0.6573, 0.6516], ["O", 0.9868, 0.0153, 0.6552], ["Ta", 0.3553, 0.0183, 0.9413], ["Ta", 0.3402, 0.3072, 0.8684], ["N", 0.2986, 0.3127, 0.9083], ["O", 0.5895, 0.5414, 0.8028], ["O", 0.9482, 0.3821, 0.7133], ["N", 0.8521, 0.1812, 0.8555], ["Ta", 0.0927, 0.6113, 0.8894], ["Ta", 0.3231, 0.501, 0.9326], ["Ta", 0.1698, 0.9423, 0.7399], ["O", 0.1864, 0.3239, 0.9585], ["O", 0.8368, 0.6712, 0.957], ["O", 0.6574, 0.3621, 0.9621], ["N", 0.7289, 0.6372, 0.7551], ["Ta", 0.6686, 0.4986, 0.6715], ["O", 0.5721, 0.3174, 0.7643], ["O", 0.6734, 0.0955, 0.8051], ["N", 0.1781, 0.0098, 0.6994], ["Zr", 0.5743, 0.659, 0.7723], ["Zr", 0.2692, 0.4736, 0.7343], ["Zr", 0.1767, 0.6918, 0.6833], ["N", 0.9957, 0.9798, 0.956], ["N", 0.4278, 0.764, 0.8034], ["O", 0.7501, 0.8165, 0.9056], ["O", 0.6666, 0.27, 0.8583]]}, "definitions": "The barrier for holes is the channel's valence edge less the insulator's, and that for electrons is the insulator's conduction edge less the channel's. By our own rule, the glass's valence edge passes over one filled level for every 20 anions, which in oxides usually puts it 0.2 to 0.7 eV under the highest, and with nitrogen can put it further. Its conduction edge passes over up to as many empty levels that are spread over fewer than ten atoms.", "run_times": ["r²SCAN and HSE06 on the channel's crystal (4 atoms): 11 s on 16 vCPUs (Intel Xeon).", "melt, quench and vibrations of the glass with PET-MAD, 6 runs (97 atoms): 1,882 to 1,998 s each on 4 vCPUs (AMD EPYC).", "r²SCAN relaxation of the glass in the DFT code, 6 runs (97 atoms): 167 to 480 s each on 16 vCPUs (AMD EPYC).", "levels of the glass in the DFT code, once with HSE06 and twice with dielectric-dependent PBE0, 6 runs (97 atoms): 187 to 452 s each on 16 vCPUs (AMD EPYC, Intel Xeon).", "melt and quench of the insulator on the channel with PET-MAD, 10 runs (276 atoms): 668 to 2,057 s each on 16 vCPUs (AMD EPYC, Intel Xeon).", "r²SCAN relaxation of the stack in the DFT code, 10 runs (366 atoms): 450 to 1,135 s each on 16 vCPUs (AMD EPYC, Intel Xeon)."]}